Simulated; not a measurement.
{"formula": "CaPdIn6", "space_group": "P4/mmm", "property": "relaxed structure and formation energy", "method": {"name": "r²SCAN", "program": "dft", "known_error": "On alloys and other crystals with few anions or none in our tests, it missed measured formation enthalpies by 0.05 eV per atom and volumes by 1.5% on average. Its competing phases and elements may have used any of our builds. Put on one zero, their energies agreed within 0.13 meV per atom in nine of ten, but about one magnetic run in fifty ended in another state."}, "notes": ["A learned potential took the relaxation's first steps, and DFT finished it. No distortion of lower symmetry was looked for, except any that an order of spins or orbitals brings, so the crystal may be unstable against one.", "The hull is built from a list of measured and predicted phases of these elements, in the same method. Most of those were relaxed by a learned potential and then loosely by DFT, which in a few left the potential's cell as it was.", "In our tests the cohesive energies of 22 transition metals missed by 0.4 eV per atom on average, and a compound carries its elements' errors in proportion.", "The states at the Fermi level are averaged over about 0.1 eV.", "A label such as In1 counts that element's sites, in the structure's order.", "The formation energy is relative to fcc Ca, fcc Pd (ferromagnetic in r²SCAN, unlike the real metal; the moments lower that metal by about 10 meV per Pd atom) and tetragonal In.", "Our list of phases has no other structure of this formula, so none was compared."], "structure": {"cell": {"a": 4.59, "c": 9.599}, "sites": [["Ca", "1a", 0, 0, 0], ["Pd", "1b", 0, 0, 0.5], ["In", "2h", 0.5, 0.5, 0.1432], ["In", "4i", 0, 0.5, 0.3362]], "relaxed_in": "r²SCAN", "before_relaxation": {"source": "a calculated one from the Alexandria database", "space_group": "P4/mmm", "cell": {"a": 4.745, "c": 9.34}, "sites": [["Ca", "1a", 0, 0, 0], ["Pd", "1b", 0, 0, 0.5], ["In", "2h", 0.5, 0.5, 0.1463], ["In", "4i", 0, 0.5, 0.3361]]}}, "values": {"formation_energy_eV_per_atom": -0.374, "energy_above_hull_meV_per_atom": 40, "cohesive_energy_eV_per_atom": 2.95, "band_gap_eV": 0.0, "states_at_fermi_level_per_eV_per_atom": 0.32, "unenhanced_sommerfeld_coefficient_mJ_per_K2_per_mol_of_atoms": 0.76, "density_g_per_cm3": 6.86, "volume_Å3_per_atom": 25.28, "magnetic_order": "none", "dimensions_of_bonding": 3, "is_polar": false, "nearest_neighbours_Å": {"In–In": 2.75, "Pd–In": 2.78, "Ca–In": 3.52}, "neighbours": {"Ca": "16 In (8 at 3.52 and 8 at 3.96 Å)", "Pd": "8 In at 2.78 Å [cube]", "In1": "5 In (1 at 2.75 and 4 at 2.95 Å) and 4 Ca at 3.52 Å", "In2": "2 Pd at 2.78 Å, 7 In (2 at 2.95, 1 at 3.14 and 4 at 3.25 Å) and 2 Ca at 3.96 Å"}, "lowest_mixture_of_other_formulas": [{"formula": "Pd3In7", "space_group": "Im-3m", "share_of_atoms": 0.417, "formation_energy_eV_per_atom": -0.458, "structure_is_from": "the Materials Project"}, {"formula": "CaIn2", "space_group": "P6_3/mmc", "share_of_atoms": 0.375, "formation_energy_eV_per_atom": -0.594, "structure_is_from": "the Materials Project"}, {"formula": "In", "share_of_atoms": 0.208}], "energy_above_that_mixture_meV_per_atom": 40}, "notes_on_the_results": {"notes": ["No moments survive from a start with parallel spins."]}, "run_times": {"relaxation_and_ground_state": ["The learned potential PET-MAD, first guess at the structure, which DFT may not use (8 atoms): 16 s on 4 vCPUs (AMD EPYC).", "r²SCAN single point, 4 runs (8 atoms): from 8 s (192 k-points, light settings) to 13 s (192 k-points, spin-polarised, light settings) on 4 vCPUs (AMD EPYC), summing to 42 s.", "r²SCAN relaxation (8 atoms, 192 k-points, 5 steps): 15 s on 4 vCPUs (AMD EPYC).", "r²SCAN relaxation (8 atoms, 432 k-points, 7 steps): 11 s on 16 vCPUs (AMD EPYC).", "r²SCAN single point with band energies (8 atoms, 216 k-points, bands at 121 k-points): 25 s on 4 vCPUs (AMD EPYC).", "Together these used 9.5 vCPU-minutes."]}}